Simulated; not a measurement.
{"property": "capture of carriers at a defect's level", "host": "α-Al₂O₃", "formula": "Al2O3", "space_group": "R-3c", "defect": "Si on a site of Al next to an interstitial H", "symbol": "Si_Al–H_i", "level": "(-1/-2)", "method": "Every value is calculated by DFT, and not measured, in our plane-wave PAW DFT code. Each is under its method's name: the screened hybrid HSE06; DD-r²SCAN, which is r²SCAN with a share of 1/ε∞ = 0.322 of unscreened exact exchange; the middle-range hybrid HISS; or plain r²SCAN, whose gap is too narrow. The cell has 190 sites, on r²SCAN's lattice, with one mean-value k-point and smooth cutoffs centred on 510 eV (HSE06 and HISS) and 540 eV (DD-r²SCAN and r²SCAN). Each charge's start came from a search of many sites, shapes and spins in r²SCAN and HSE06, on an earlier build. HSE06 relaxed those starts. To find two states that a downhill path joins, one charge's structure is then given the other charge and relaxed. Each method relaxed both states at those spins, and followed each along the line through the minima, with closed shells kept unpolarised. Lower electronic states were searched for at both minima's structures, and not at the other points. The points take a looser SCF tolerance than the default, which moved a test's energy by under 0.2 meV. Where the carrier leaves its orbital on the defect, the difference of the two curves is extended as a straight line. Levels have Kumagai and Oba's correction (Phys. Rev. B 89, 195205), and count from that method's own band edges. The ions beyond the cell are added, as a second vibration that a point charge displaces, to the relaxation energies, Huang–Rhys factors, light, barriers and cross-sections. Cross-sections follow Alkauskas, Yan and Van de Walle (Phys. Rev. B 90, 075202), on each method's anharmonic curves. All take HSE06's electron–phonon coupling with the bands within 26 meV of the edge, uncorrected for the cell's charge, and a point charge's Sommerfeld factor at HSE06's harmonic mean mass. That analysis is by our own code. There is no spin–orbit coupling, dispersion term, vibrational entropy or narrowing of the gap by vibrations.", "lab_check": {"result": "This kind missed most of the marks that were set before it was compared with measurements. Only its levels passed. The figures are HSE06's, mostly for Si, Ge and GaN, and no gate oxide or silicon nitride was checked.", "levels": "Passed in HSE06 and DD-r²SCAN, and missed in the other two. 55 of 57 were found, and missed by 0.13 eV on average (10% of the gap), and by up to 0.67. DD-r²SCAN's missed by 0.13, HISS's by 0.18 and r²SCAN's by 0.28. Differences within a host missed by 0.14 eV, which is 90% of their mean size, though those over 0.2 eV had the right sign in 93% of pairs. The only three in oxides (Ga₂O₃ and ZnO) were all about 0.4 eV too shallow (34 to 71% of their depth). HSE06's gaps of GaN and AlN are 8% too narrow, and the other hybrids' 5 to 16% too wide. Oxides' gaps may be further off.", "relaxation_energies": "Missed. 20 were too large by 0.17 eV on average (53% of the measured mean), as an offset and not a factor, and the other hybrids' were larger still. In GaN about 0.07 eV of that comes from how the measured ones are defined. Changes within a host were good to 28%, and those over 0.1 eV had the right sign in 96% of pairs. Ten phonon energies were 37% too low, largely as they leave out the ions beyond the cell.", "light": "Missed. All 16 energies were too low, by 0.45 eV on average (17%; DD-r²SCAN's missed by 12% and HISS's by 11%) and by up to 1.3 in ZnO, though changes over 0.2 eV within a host all had the right sign. Ten widths in GaN were within 11% on average, but their order was unreliable.", "cross_sections": "Missed badly. 30 of 44 got a value. The 16 that release under three times their relaxation energy were off by a median factor of 10, and by up to 10⁵. The other 14 were off by a median factor of about 6,000, and by up to 10¹⁰ or more, nearly all too low, as were all 7 at attractive centres.", "barriers": "Missed. The cross-sections' own had a value for only 11, which missed by 0.02 eV on average, or as much as their size. Of the 16 classical barriers on the curves, 8 were under 0.1 eV, and the rest were 0.12 to 2.3 eV. So a high barrier or a small cross-section here doesn't show that the real capture is slow."}, "known_error": "A random sample, of 69 levels of 25 defects, was repeated in HSE06 in a cell about twice as large, at one k-point. In gaps over 2 eV the levels moved by 0.3% of the gap on average, the relaxation energies by 1.5% of their mean and the barriers by 5% of theirs. In narrower gaps those were 1.3%, 7% and 27%, the last mostly in a few cases. Cross-sections typically moved under twofold, but at worst by over 10⁵ (in Ge). By the later, fuller set of those repeats, about one in nine distances between the minima, and one in seven Huang–Rhys factors, moved by 10% or more. Searching 26 crossings in all coordinates changed their barriers by about 20% of their mean, and lowered 5 by over 0.1 eV. In a small cell, VASP's HSE06 repeated 172 sums of the two relaxation energies to 0.3% of their mean in the wider gaps, and to 0.5% in the narrower. In one more it ended in another electronic state, and was 55% higher. A barrier that rests on an extended curve is rough. Searching 61 defects again, with three times the random moves, found a lower state at 7 of their 183 stable charges (4%).", "definitions": "Q is the mass-weighted distance along the straight line from the higher charge's minimum (x = 0) to the lower's (x = 1). A charge's relaxation energy is its energy at the other's structure above its own minimum. Its phonon energy is from the cell's curvature along Q about that minimum, and its Huang–Rhys factor counts the phonons in its relaxation. A barrier on the curves is the least classical energy at which the two states meet, with the carrier at its band's edge. Tunnelling or a crossing off the line can make a real activation energy far lower, and a repulsive centre's field adds to it. Marcus's is (released − λ)²/4λ, for the mean relaxation energy λ, where the two are within twofold. A capture is inverted if it releases more than the final charge's relaxation energy. Light's energies are vertical ones, between the level and that band's edge. They're given where they lie in the gap and both charges keep the carrier on the defect, and don't show that it glows. A width is at half height, for a Gaussian. It takes one vibration along the line for all those in the cell, and so is narrower than they would give wherever soft and stiff ones both take part. A cross-section is for direct capture by many phonons alone, into one final structure, and is the coefficient over √(3kT/m), with the density-of-states mass. It leaves out capture through excited or hydrogen-like states, other vibrations, Auger capture and light, so a real one can be far larger. The carrier is taken to be in its band, though many oxides trap holes by themselves. A host's atom between the sites, with an empty site beside it, has sometimes just swung aside by about 1 Å, with its bonds whole. A small v is a vacancy.", "notes_with_values_in_HSE06_unless_they_name_another_method": ["Some of these results are doubtful; see the notes after them."], "band_gap_eV": {"HSE06": 8.11, "DD-r²SCAN": 10.15, "HISS": 9.45, "r²SCAN": 7.15}, "level_above_valence_band_eV": {"HSE06": 6.43, "DD-r²SCAN": 7.73, "HISS": 7.22, "r²SCAN": 5.77}, "distance_between_the_minima_u½Å": {"HSE06": 2.13, "DD-r²SCAN": 2.19, "HISS": 2.21, "r²SCAN": 2.14}, "longest_move_of_an_atom_Å": {"HSE06": 0.28, "DD-r²SCAN": 0.3, "HISS": 0.3, "r²SCAN": 0.29}, "part_of_each_relaxation_energy_from_ions_beyond_the_cell_eV": 0.39, "states": [{"charge": -1, "net_spin_μB": 1, "structure_in_HSE06": "One Si lies 0.96 Å from a 6-fold site of Al, with 1 H at 1.37 Å and 3 O at 1.77 Å. One H lies between the sites, with 1 Si at 1.37 Å, 6 O at 1.96 to 2.22 Å and 1 Al at 2.10 Å. Those two atoms are 1.37 Å apart.", "relaxation_energy_eV": {"HSE06": 2.14, "DD-r²SCAN": 2.31, "HISS": 2.33, "r²SCAN": 2.13}, "phonon_energy_meV": {"HSE06": 57, "DD-r²SCAN": 58, "HISS": 58, "r²SCAN": 56}, "Huang_Rhys_factor": {"HSE06": 35.0, "DD-r²SCAN": 37.0, "HISS": 37.0, "r²SCAN": 35.0}}, {"charge": -2, "net_spin_μB": 0, "structure_in_HSE06": "One Si lies between the sites, with 1 H at 1.38 Å, 3 O at 1.86 Å and 1 Al at 2.42 Å. One H lies between the sites, with 1 Si at 1.38 Å, 6 O at 2.01 to 2.21 Å and 1 Al at 2.20 Å. Those two atoms are 1.38 Å apart.", "relaxation_energy_eV": {"HSE06": 2.08, "DD-r²SCAN": 2.29, "HISS": 2.35, "r²SCAN": 2.0}, "phonon_energy_meV": {"HSE06": 63, "DD-r²SCAN": 64, "HISS": 64, "r²SCAN": 62}, "Huang_Rhys_factor": {"HSE06": 31.0, "DD-r²SCAN": 33.0, "HISS": 34.0, "r²SCAN": 29.0}}], "electron_capture": {"reaction": "Si_Al–H_i(-1) + e⁻ → Si_Al–H_i(-2)", "centre": "repulsive", "energy_released_eV": {"HSE06": 1.69, "DD-r²SCAN": 2.42, "HISS": 2.22, "r²SCAN": 1.38}, "barrier_on_the_curves_eV": {"HSE06": 0.02, "DD-r²SCAN": 0.0, "HISS": 0.0, "r²SCAN": 0.06}, "Marcus's_barrier_eV": {"HSE06": 0.02, "DD-r²SCAN": 0.0, "HISS": 0.0, "r²SCAN": 0.06}, "emitted_light_eV": {"DD-r²SCAN": 0.13}, "absorbed_light_that_frees_the_carrier_eV": {"HSE06": 3.83, "DD-r²SCAN": 4.73, "HISS": 4.56, "r²SCAN": 3.51}, "direct_multiphonon_cross_section_at_300_K_cm²": {"HSE06": 5.4e-16, "DD-r²SCAN": 1.1e-15, "HISS": 1e-15, "r²SCAN": 1.8e-16}, "its_range_among_the_hybrids_in_decades": 0.3, "in_HSE06": {"coupling_eV_per_u½Å": 0.16, "coupling_taken_at": "Si_Al–H_i(-2)", "Sommerfeld_factor_at_300_K": 0.011, "coefficient_at_300_K_cm³_per_s": 1e-08, "cross_section_cm²": {"150 K": 1.5e-16, "450 K": 9.3e-16}, "its_activation_energy_near_300_K_eV": 0.04}}, "hole_capture": {"reaction": "Si_Al–H_i(-2) + h⁺ → Si_Al–H_i(-1)", "centre": "attractive", "energy_released_eV": {"HSE06": 6.43, "DD-r²SCAN": 7.73, "HISS": 7.22, "r²SCAN": 5.77}, "barrier_rests_on_an_extended_curve_in": "HSE06, DD-r²SCAN, HISS and r²SCAN", "barrier_on_the_curves_eV": {"HSE06": "over 2.5", "DD-r²SCAN": "over 2.5", "HISS": "over 2.5"}, "Marcus's_barrier_eV": {"HSE06": 2.2, "DD-r²SCAN": "over 2.5", "HISS": "over 2.5", "r²SCAN": 1.66}, "emitted_light_eV": {"HSE06": 4.28, "DD-r²SCAN": 5.42, "HISS": 4.89, "r²SCAN": 3.64}, "its_width_at_0_K_eV": {"HSE06": 0.87, "DD-r²SCAN": 0.9, "HISS": 0.91, "r²SCAN": 0.86}, "absorbed_light_that_frees_the_carrier_eV": {"DD-r²SCAN": 10.02}, "doubts_on_the_cross_section": "An attractive centre often captures much faster through its hydrogen-like states.", "direct_multiphonon_cross_section_at_300_K_cm²": {"HSE06": "under 1e-24", "DD-r²SCAN": "under 1e-24", "HISS": "under 1e-24", "r²SCAN": "under 1e-24"}, "in_HSE06": {"coupling_eV_per_u½Å": 0.0001, "coupling_taken_at": "Si_Al–H_i(-1)", "Sommerfeld_factor_at_300_K": 31.0}}, "agreement_between_methods": {"the_level_lies": {"in the gap's upper half": "HSE06, DD-r²SCAN, HISS and r²SCAN"}, "the_lower_barrier_on_the_curves_is": {"the electron's": "HSE06, DD-r²SCAN, HISS and r²SCAN"}, "the_electron's_capture_is": {"not inverted": "HSE06, HISS and r²SCAN", "inverted": "DD-r²SCAN"}, "the_hole's_capture_is": {"inverted": "HSE06, DD-r²SCAN, HISS and r²SCAN"}, "range_of_λ_among_the_hybrids_as_percent_of_its_mean": 10}, "atoms_in_HSE06": {"orbital_that_takes_the_carrier": "By Löwdin's projections at x = 0.5 and one k-point, which can make like atoms differ, it has 47% on Si1 (mostly p), 10% on Al2 (mostly p), 6% on O2 (mostly p), 6% on O3 (mostly p), 6% on O1 (mostly p) and 5% on O9 (mostly p), and 1% on the half of the atoms that is furthest from the defect.", "columns": "atom | place at x = 0, in Å from the defect's middle | move to x = 1, in Å | moments at x = 0 and 1, in μB | Bader charges likewise", "nearest_atoms": ["Si1 | 0.00 0.00 0.68 | 0.00 0.00 0.13 | 0.41 0.00 | 2.46 1.70", "H1 | 0.00 0.00 -0.68 | 0.00 0.00 0.11 | 0.00 0.00 | -0.71 -0.71", "O1 | 1.77 -0.11 0.66 | 0.09 -0.01 -0.03 | 0.07 0.00 | -1.74 -1.74", "O2 | -0.98 -1.48 0.66 | -0.05 -0.07 -0.03 | 0.07 0.00 | -1.74 -1.74", "O3 | -0.79 1.58 0.66 | -0.04 0.08 -0.03 | 0.07 0.00 | -1.74 -1.74", "O4 | 0.76 1.42 -1.81 | 0.00 -0.02 0.01 | 0.00 0.00 | -1.70 -1.70", "O5 | -1.61 -0.05 -1.81 | 0.01 0.01 0.01 | 0.00 0.00 | -1.70 -1.70", "O6 | 0.85 -1.37 -1.81 | -0.01 0.01 0.01 | 0.00 0.00 | -1.70 -1.70", "Al1 | 0.00 0.00 -2.78 | 0.00 0.00 0.01 | 0.00 0.00 | 2.59 2.59", "O7 | -1.73 0.10 2.77 | -0.12 0.00 0.04 | 0.06 0.00 | -1.73 -1.74", "O8 | 0.78 -1.55 2.77 | 0.06 -0.10 0.04 | 0.06 0.00 | -1.73 -1.74", "O9 | 0.95 1.45 2.77 | 0.06 0.10 0.04 | 0.06 0.00 | -1.73 -1.74", "Al2 | 0.00 0.00 3.52 | 0.00 0.00 -0.28 | 0.08 0.00 | 2.58 2.54", "O10 | -0.72 1.26 4.88 | 0.00 0.02 -0.01 | 0.00 0.00 | -1.73 -1.72", "O11 | -0.73 -1.26 4.88 | -0.01 -0.01 -0.01 | 0.00 0.00 | -1.73 -1.72", "O12 | 1.46 -0.01 4.88 | 0.02 -0.01 -0.01 | 0.00 0.00 | -1.73 -1.72"]}, "curves_in_HSE06": {"columns": "x | Q in u½Å | the cell's energy in eV above its own minimum, of Si_Al–H_i(-1) | of Si_Al–H_i(-2). Brackets mark a point that the curve leaves out, as one charge's electrons are changing their state there or before it, and a dash one that wasn't obtained.", "points": ["-1.23 | -2.61 | 2.520 | –", "-0.89 | -1.90 | 1.392 | (4.115)", "-0.59 | -1.25 | 0.602 | (3.318)", "-0.28 | -0.60 | 0.141 | (2.498)", "0.00 | 0.00 | 0.000 | 1.688", "0.25 | 0.53 | 0.108 | 1.018", "0.50 | 1.06 | 0.432 | 0.478", "0.75 | 1.59 | 0.976 | 0.126", "1.00 | 2.13 | 1.749 | 0.000", "1.27 | 2.69 | 2.842 | 0.160", "1.51 | 3.22 | 4.115 | 0.621", "1.75 | 3.73 | (5.594) | 1.425", "1.99 | 4.24 | – | 2.631"]}, "host_crystal": {"primitive_cell_Å": ["-4.7596 0.0000 0.0000", "2.3798 -4.1219 0.0000", "-2.3798 1.3740 4.3321"], "supercell_matrix": [[-2, -3, -1], [0, 2, -1], [3, 0, -1]], "nearest_image_Å": 12.7, "means_over_directions_in_r²SCAN": {"optical_permittivity": 3.1, "static_permittivity": 10.1, "mean_longitudinal_optical_phonon_meV": 108}, "masses_of_one_band_and_valley_in_HSE06": {"electron": {"density_of_states": 0.38, "harmonic_mean": 0.38}, "hole": {"density_of_states": 2.1, "harmonic_mean": 0.9}}}, "notes_on_the_results": {"notes_with_values_in_HSE06_unless_they_name_another_method": ["This Si_Al–H_i(-1) lies 0.17 eV above the lowest that was found at that charge, and so is metastable. The level between the two charges' lowest states is at 6.60 eV from the valence band's edge.", "In Si_Al–H_i(-2), Si has left its site."]}, "run_times": ["HSE06 relaxation and search for lower electronic states in our DFT code, 4 runs (191 atoms): 19 to 24 s each on one H100.", "HSE06 in our DFT code: both charges' relaxations, the points of both curves, and the searches for lower electronic states (191 atoms): 135 s on one H100.", "HSE06 relaxation of the perfect supercell, and band edges in the primitive cell, in our DFT code (190 atoms): 22 s on one H200.", "HSE06 electron–phonon couplings with the band edges in our DFT code (191 atoms): 112 s on one H100.", "DD-r²SCAN in our DFT code: both charges' relaxations, the points of both curves, and the searches for lower electronic states (191 atoms): 201 s on one H100.", "DD-r²SCAN relaxation of the perfect supercell, and band edges in the primitive cell, in our DFT code (190 atoms): 14 s on one H200.", "HISS in our DFT code: both charges' relaxations, the points of both curves, and the searches for lower electronic states (191 atoms): 200 s on one H100.", "HISS relaxation of the perfect supercell, and band edges in the primitive cell, in our DFT code (190 atoms): 28 s on one H200.", "r²SCAN in our DFT code: both charges' relaxations, the points of both curves, and the searches for lower electronic states (191 atoms): 736 s on 32 vCPUs (AMD EPYC 9755).", "r²SCAN relaxation of the perfect supercell, and band edges in the primitive cell, in our DFT code (190 atoms): 12 s on 32 vCPUs (AMD EPYC)."]}